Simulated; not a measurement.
{"reaction": "AlH2Ph → AlH + C6H6", "what": "Reductive elimination of H–Ph from dihydrido(phenyl)aluminium, in the gas", "ligands": {"Ph": "phenyl"}, "about": "Each species is calculated as one uncharged molecule in vacuum, in its lowest form found, whatever its form in a real solid, liquid or vapour. Molecules are chosen to fill series, and some have never been made.", "series": ["Reductive elimination of H–Ph from MH2Ph, in the gas", "Reductive elimination of H–X from AlH2X, in the gas"], "method": {"program": "The DFT code, in Gaussian basis sets, with all electrons and scalar relativity (X2C).", "structures": "Shapes, conformers and spins were searched with the learned potential OrbMol-v2. The lowest few of each spin were then relaxed in PBE0-D3(BJ), which also gave the harmonic vibrations. That used x2c-TZVPPall on C and H, and the energies' basis on other atoms.", "energies": "Single points on those structures, each with a search for lower electronic states, in x2c-TZVPPall (quadruple zeta from K on) with added diffuse functions, and with no counterpoise correction. Open shells are unrestricted, and so is a singlet where that lowers it. Each species has the spin that is lowest in ωB97M-V, which is the main method. ωB97M(2) is a double hybrid.", "CCSD(T)": "On restricted Hartree–Fock orbitals, in x2c-TZVPPall, plus MP2's change on going to x2c-QZVPPall with added diffuse functions. Hf to Hg instead have cc-pwCVTZ-PP and cc-pwCVQZ-PP, with core potentials. The valence is correlated, with any shells just under it, and the rest is frozen. It isn't extrapolated to a complete basis.", "thermal_terms": "An ideal gas at 1 bar, of rigid rotors with PBE0-D3(BJ)'s unscaled harmonic vibrations. The entropy of modes under about 100 cm⁻¹ is damped by Grimme's formula. Only one conformer counts, so entropies and free energies of floppy molecules are rough. All the methods share these terms, and the spin–orbit shift.", "charges_and_bond_orders": "Intrinsic charges and spin populations come from the DFT code's own form of intrinsic atomic orbitals, and bond orders are Wiberg–Mayer indices in similar orbitals.", "spin_orbit_coupling": "Only degenerate radicals' first-order lowering is counted, from their PBE0 orbitals, or for a free atom from the DFT code's built-in PBE atom."}, "check_against_measurements": "This reaction counts as unchecked, as the check had too few cases like it. On 16 measured enthalpies of reductive elimination (of H2, CH4, SiH4 or a halogen, mostly from groups 13 and 14), ωB97M-V is off by a mean of 11 kJ/mol (3.7%), and passes the marks that were set beforehand.", "check_of_the_search": "Of 139 random reactions that were searched again, with 2.5 times the effort and other random starts, 0 of 263 species and 2 of 32 saddles came out over 4 kJ/mol lower. The largest fall in a barrier was 41 kJ/mol (13%). The reaction enthalpies moved by a mean of 0.1 kJ/mol (0.04%). That leaves out 1 whose repeat hadn't ended.", "products_less_reactants": {"enthalpy_at_298_K_kJ_per_mol": {"ωB97M-V": 117.8, "PBE0-D3(BJ)": 126.7, "r²SCAN-D4": 141.9, "ωB97M(2)": 121.5, "CCSD(T)": 119.7}, "agreement": "The 5 values agree on its sign. They span 24 kJ/mol, or 20% of ωB97M-V's.", "its_parts_kJ_per_mol": {"ωB97M-V electronic energy": 113.8, "spin–orbit shift": 0.0, "PBE0-D3(BJ) zero-point energy": 2.1, "heating to 298 K": 1.9}, "PBE0-D3(BJ)_entropy_at_298_K_J_per_mol_K": 118, "ωB97M-V_Gibbs_energy_at_1_bar_kJ_per_mol": {"298 K": 83, "500 K": 59, "700 K": 36}, "D3(BJ)_dispersion's_part_of_PBE0's_value_kJ_per_mol": 6.7}, "barrier": {"path": "One step, in the reactant's spin, in which a hydrogen moves from the centre to the ligand, which leaves. No other mechanism was searched, and one may be faster.", "search": "It's the lowest found in 16 tries with the learned potential OrbMol-v2, refined in PBE0-D3(BJ). It was followed downhill to both sides in PBE0-D3(BJ) too.", "check_against_measurements": "This reaction counts as unchecked, as the check had too few cases like it. A check on 9 measured activation energies (of β-hydride elimination from alkyls of B, Al and Ga, and of the decay of SiH4, Si2H6 and GeH4) missed its marks, as only 5 gave a saddle in PBE0. With ωB97M-V added for such saddles, 9 of the same cases give one, and ωB97M-V is off by a mean of 10 kJ/mol (6.3%), and most on Si2H6, whose saddle lies under its products. Its changes between like molecules are 83% off, and too few are clear for a verdict.", "from_the_separate_reactants_to_the_saddle_without_tunnelling": {"enthalpy_at_298_K_kJ_per_mol": {"ωB97M-V": 301.4, "PBE0-D3(BJ)": 279.2, "r²SCAN-D4": 270.6, "ωB97M(2)": 306.3, "CCSD(T)": 295.9}, "agreement": "The 5 values agree on its sign. They span 36 kJ/mol, or 12% of ωB97M-V's.", "its_parts_kJ_per_mol": {"ωB97M-V electronic energy": 308.7, "spin–orbit shift": 0.0, "PBE0-D3(BJ) zero-point energy": -7.1, "heating to 298 K": -0.1}, "PBE0-D3(BJ)_entropy_at_298_K_J_per_mol_K": 11, "ωB97M-V_Gibbs_energy_at_1_bar_kJ_per_mol": {"298 K": 298, "500 K": 297, "700 K": 296}, "D3(BJ)_dispersion's_part_of_PBE0's_value_kJ_per_mol": -0.6}, "saddle_in_PBE0-D3(BJ)": {"imaginary_wavenumber_cm⁻¹": 1236, "breaking": [{"bond": "Al–H", "length_Å": 1.611, "order": 0.69}, {"bond": "Al–C", "length_Å": 2.11, "order": 0.72}], "forming": [{"bond": "C–H", "length_Å": 1.624, "order": 0.26}], "moving_hydrogen's_intrinsic_charge_e": 0.03, "centre's_intrinsic_charge_e": 0.38, "atoms_Å": "Al 0.000 0.000 0.000; H 0.588 -1.405 -0.445; H 0.488 1.528 0.152; C 3.075 0.973 0.814; C 3.881 1.000 1.938; C 3.330 0.847 3.210; C 1.962 0.701 3.365; C 1.153 0.743 2.235; C 1.698 0.805 0.960; H 3.522 1.049 -0.171; H 4.954 1.121 1.832; H 3.973 0.866 4.081; H 1.527 0.609 4.353; H 0.058 0.741 2.350"}}, "rates": {"method": "Transition-state theory for this one path, with no tunnelling or recrossing. It's capped where the step or its reverse would outrun the collisions of hard spheres 5 Å across. It's the forward rate alone, in the high-pressure limit, so a small molecule at a reactor's pressure can be far slower, and a surface far faster. The rates aren't checked against measurements, and an error of 10 kJ/mol changes one 8-fold at 300 °C. The methods share their entropies, whose error can be tenfold too, and isn't in the spread.", "200 °C": {"log10_of_the_rate_per_s": {"ωB97M-V": -19.8, "PBE0-D3(BJ)": -17.3, "r²SCAN-D4": -16.4, "ωB97M(2)": -20.3, "CCSD(T)": -19.2}, "spread_across_methods_in_powers_of_ten": 3.9, "in_ωB97M-V": {"set_by": "the saddle", "ΔH_kJ_per_mol": 301, "log10_of_the_prefactor_of_exp(−ΔH/RT)_per_s": 13.4}}, "300 °C": {"log10_of_the_rate_per_s": {"ωB97M-V": -13.9, "PBE0-D3(BJ)": -11.9, "r²SCAN-D4": -11.1, "ωB97M(2)": -14.4, "CCSD(T)": -13.4}, "spread_across_methods_in_powers_of_ten": 3.3, "in_ωB97M-V": {"set_by": "the saddle", "ΔH_kJ_per_mol": 300, "log10_of_the_prefactor_of_exp(−ΔH/RT)_per_s": 13.4}}, "400 °C": {"log10_of_the_rate_per_s": {"ωB97M-V": -9.8, "PBE0-D3(BJ)": -8.1, "r²SCAN-D4": -7.4, "ωB97M(2)": -10.2, "CCSD(T)": -9.4}, "spread_across_methods_in_powers_of_ten": 2.8, "in_ωB97M-V": {"set_by": "the saddle", "ΔH_kJ_per_mol": 300, "log10_of_the_prefactor_of_exp(−ΔH/RT)_per_s": 13.4}}}, "species": [{"species": "AlH2Ph", "name": "dihydrido(phenyl)aluminium", "formula": "C6H7Al", "spin": "singlet", "starts_relaxed": {"by the learned potential": 24, "by DFT, until clearly higher": 1}, "in_PBE0-D3(BJ)": {"bonds_to_the_centre": [{"ligand": "H", "count": 2, "distances_Å": {"Al–H": 1.587}, "bond_order": 0.93, "relaxed_force_constant_N_per_m": 209, "ligand's_intrinsic_charge_e": -0.23}, {"ligand": "Ph", "count": 1, "distances_Å": {"Al–C": 1.939}, "bond_order": 0.85, "relaxed_force_constant_N_per_m": 249, "ligand's_intrinsic_charge_e": -0.34}], "angles_degrees": {"C–Al–H": [119], "H–Al–H": [122]}, "centre's_charge_e": {"intrinsic": 0.8, "Bader": 2.25}, "dipole_moment_D": 1.06, "highest_filled_level_eV": -7.41, "orbital_gap_eV": 5.74, "zero_point_energy_kJ_per_mol": 272.8, "entropy_at_298_K_J_per_mol_K": 338, "strongest_harmonic_infrared_bands_[cm⁻¹,km/mol]": [[514, 74], [608, 230], [776, 339], [1122, 57], [1912, 420]], "atoms_Å": "Al 0.000 0.000 0.000; H 0.565 -0.349 -1.441; H -1.559 0.104 0.279; C 2.632 0.223 1.249; C 3.530 0.440 2.284; C 3.059 0.747 3.552; C 1.693 0.836 3.783; C 0.803 0.618 2.743; C 1.249 0.306 1.452; H 3.018 -0.017 0.262; H 4.596 0.370 2.104; H 3.757 0.917 4.363; H 1.325 1.076 4.773; H -0.262 0.692 2.940"}}, {"species": "AlH", "name": "aluminium monohydride", "formula": "HAl", "spin": "singlet", "spins_tried": ["singlet", "triplet"], "starts_relaxed": {"by the learned potential": 14, "by DFT, until clearly higher": 2}, "in_PBE0-D3(BJ)": {"bonds_to_the_centre": [{"ligand": "H", "count": 1, "distances_Å": {"Al–H": 1.665}, "bond_order": 0.94, "relaxed_force_constant_N_per_m": 153, "ligand's_intrinsic_charge_e": -0.26}], "centre's_charge_e": {"intrinsic": 0.26, "Bader": 0.78}, "dipole_moment_D": 0.12, "highest_filled_level_eV": -5.83, "orbital_gap_eV": 4.01, "zero_point_energy_kJ_per_mol": 9.8, "entropy_at_298_K_J_per_mol_K": 188, "strongest_harmonic_infrared_bands_[cm⁻¹,km/mol]": [[1635, 704]], "atoms_Å": "Al 0.000 0.000 0.000; H -1.273 0.524 0.938"}}, {"species": "C6H6", "name": "benzene", "formula": "C6H6", "smiles": "c1ccccc1", "spin": "singlet"}], "run_times": ["search over shapes, conformers and spins, with the learned potential OrbMol-v2, 3 runs (2 to 14 atoms): 13 to 47 s each on 4 vCPUs (AMD EPYC, Intel Xeon).", "PBE0-D3(BJ) relaxations and vibrations, in the DFT code, 3 runs (2 to 14 atoms): 14 to 130 s each on 4 vCPUs (AMD EPYC).", "single points in four functionals, with PBE0's charges and bond orders, in the DFT code, 4 runs (2 to 14 atoms): 17 to 211 s each on 4 vCPUs (AMD EPYC).", "CCSD(T) in a triple-zeta basis, and MP2 in a quadruple-zeta one, in the DFT code, 3 runs (12 to 14 atoms): 21 to 83 s each on 16 vCPUs (AMD EPYC).", "CCSD(T) in a triple-zeta basis, and MP2 in a quadruple-zeta one, in the DFT code (2 atoms): 6 s on 4 vCPUs (AMD EPYC).", "search for the saddle point, with the learned potential OrbMol-v2 (14 atoms): 112 s on 4 vCPUs (AMD EPYC).", "PBE0-D3(BJ) saddle search and vibrations, in the DFT code (14 atoms): 380 s on 4 vCPUs (AMD EPYC)."]}